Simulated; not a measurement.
{"formula": "RbZnP", "space_group": "P-6m2", "property": "band gap under pressure", "method": {"name": "r²SCAN+rVV10, from cells of slightly less and more volume with the shape and atoms relaxed, at 0 K", "program": "dft", "known_error": "In our tests of r²SCAN on nine mostly stiff crystals without moments, the gap's dE/d ln V was on average 1.0 eV from the measured one and its dE/dP 7 meV per GPa, though a soft crystal's error per GPa can be many times that."}, "caution": "The crystal's structure or ground state is in some doubt; see the notes after the results.", "values": {"gap_slope_with_pressure_meV_per_GPa": 82.1, "gap_slope_with_log_volume_eV": -3.22, "least_direct_gap_slope_with_log_volume_eV": -3.54, "hydrostatic_bulk_modulus_GPa": 39.3}, "structure": {"cell": {"a": 4.062, "c": 5.381}, "sites": [["Rb", "1a", 0, 0, 0], ["Zn", "1d", "1/3", "2/3", 0.5], ["P", "1f", "2/3", "1/3", 0.5]], "relaxed_in": "r²SCAN+rVV10", "starting_structure": "a calculated one from the Alexandria database"}, "ground_state": {"method": "r²SCAN+rVV10", "program": "dft", "energy_above_hull_meV_per_atom": 0, "band_gap_eV": 1.06, "magnetic_order": "none"}, "notes_on_the_results": {"notes": ["With 2% less and more volume (steps of 0.02 in ln V), and the shape and atoms relaxed, the pressure changes by +0.82 and −0.75 GPa, which is a bulk modulus of 39.3 GPa. Each 1% of volume changes a by 0.23% and c by 0.54%.", "The r²SCAN+rVV10 gap changes by +66 meV when squeezed and by −63 meV when stretched, so dE/d ln V is −3.22 eV and dE/dP is 82.1 meV per GPa.", "The least direct gap changes by +73 meV when squeezed and by −69 meV when stretched, so its dE/d ln V is −3.54 eV and its dE/dP is 90.2 meV per GPa.", "The remaining notes are on the crystal's structure and ground state.", "At its size, the gap in r²SCAN+rVV10 is typically 20 to 40% too narrow, by our tests, and can be under half the real one."]}, "run_times": {"this_property": ["r²SCAN+rVV10 relaxation in a fixed cell, 5 runs (3 atoms, 567 k-points, 1 step): 10 to 12 s each on 4 vCPUs (Intel Xeon), summing to 55 s.", "r²SCAN+rVV10 single point with band energies, 3 runs (3 atoms, bands at 53 k-points): from 9 s (180 k-points) to 11 s (384 k-points) on 4 vCPUs (Intel Xeon), summing to 29 s.", "Together these used 5.6 vCPU-minutes."]}}